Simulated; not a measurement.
{"subject": "Diffusion of Ni along the (11-23)[1-100] symmetric tilt boundary of Ru (hcp)", "series": ["Solutes and the host's own atoms diffusing along the (11-23)[1-100] symmetric tilt boundary of Ru (hcp), in which the moving element changes", "Diffusion of Ni along grain boundaries of Ru (hcp), in which the boundary changes", "Diffusion of Ni along the (11-23)[1-100] symmetric tilt boundary of metals, in which the host changes"], "method": "Plane-wave PAW r²SCAN, at a cutoff of 480 eV, with no spin–orbit coupling, zero-point energy, tunnelling or entropy. The periodic cell has 156 sites and one defect, 9.2 Å from its images. Its size is fixed, as are the atoms at its second boundary, 13.0 Å away. The perfect crystal's cell has 96 sites, and meshes that are about as dense. A learned potential proposed the defect's forms and the hops between them, some of several atoms at once, within about 4.5 Å of the boundary. An optimiser of ours then relaxed on r²SCAN's forces the forms that might be lowest, and the forms and saddles of the lowest routes, aiming at 0.03 eV/Å, on 4 k-points and with a Gaussian smearing of 0.25 eV. It passed by those of the host's hops that the potential, corrected by the case's DFT results, put about 0.3 eV or more under their route's top. Hops in which atoms pass from site to site in a ring round the cell were left out. Each relaxed hop was traced from end to end, in steps that move no atom by more than about 1 Å, so a short one may have no points but its ends and its top. No frequencies were calculated. Each energy is a single point on 25 k-points, with a search for lower electronic states, extrapolated from a smearing of 0.15 eV. There the program solves a few k-points and interpolates to the rest, and the search's trials take a coarser mesh. The other methods are such single points on r²SCAN's deciding structures, on 25 k-points, scaled to their own volume of Ru: PBEsol (360 eV, lengths × 0.9954) and RPBE (360 eV, lengths × 1.0116). Lengths, charges and moments are r²SCAN's. A route is a chain of hops that carries Ni on without end, at least partly along the named direction, and its migration barrier is its highest point over that defect's lowest form. A guest and its vacancy or extra atom travel together, within about half the cell's width, so routes on which they part are left out. Each activation energy counts from the lowest state in its own cell, so where the boundary binds the mover it can have a higher one than the crystal and still carry more. An activation energy adds the cost of forming that defect from the lowest state of Ni in the same cell, with the host's atoms taken from or given to the perfect crystal.", "known_errors": "In random cases without a gap, a second search, twice as hard and on another potential, changed the easiest direction's value by 0.03 eV on average (2% of the mean value), and by over 0.1 eV in 4 of 32, and the other direction's by 0.02 eV on average (1% of the mean value), and by over 0.1 eV in 3 of 32. In tests, mostly of metals' grain boundaries, a new search in a cell of about twice the area changed the easiest direction's value by 0.15 eV on average (8% of the mean value), and by over 0.1 eV in 7 of 12, and the other direction's by 0.13 eV on average (6% of the mean value), and by over 0.1 eV in 3 of 11. One ordered boundary or interface at 0 K isn't a real one, which is more disordered and has many routes.", "lab_check": "This sort missed its lab check, of activation energies in metals. Differences between guests in one metal were off by 0.41 eV, or 148% of their measured size. Differences between metals' self-diffusion were off by 0.50 eV, or 54% of their measured size. Most guests' measurements are of the triple product, which includes segregation, and were compared with the route's top over the guest in the perfect crystal. The median of three of our higher-energy boundaries stood for a polycrystal. Each was taken in its easiest direction, though a real polycrystal needs the harder ones too.", "clean_boundary": {"method": "r²SCAN", "crystal": "hcp", "disorientation_deg": 87.18, "energy_J_m2": 1.886, "excess_volume_A": 0.29, "work_of_separation_J_m2": 5.13, "roomiest_hole_radius_A": 2.09, "roomiest_hole_radius_in_the_bulk_A": 1.89, "repeat_in_coincidence_cells": 1, "found_by": "A search of 1,621 trials on interatomic potentials, ranked by the learned PET-MAD, varied the grains' slide, the boundary's number of atoms and its repeat, at the crystal's composition. r²SCAN relaxed the lowest candidates, and this is the lowest of those that ended soundly, or the simplest that ties with it."}, "in_the_perfect_crystal": [{"defect": "Ni on a site", "searched": {"PET-MAD": {"starts": 5, "forms": 1}, "r²SCAN": {"forms": 1}}, "forms": [{"form": "A", "Ni": {"neighbours_A": {"Ru": [2.63, 2.63, 2.63, 2.63, 2.63, 2.63, 2.69, 2.69, 2.69, 2.69, 2.7, 2.7]}, "next_atom_beyond_those_A": 3.78, "Voronoi_volume_A3": 13.3, "from_the_nearest_Ru_site_A": 0.0, "Bader_charge_e": 0.01, "moment_muB": -0.0}, "over_the_lowest_form_eV": {"r²SCAN": 0.0}}], "lowest_form_over_the_lowest_state_of_Ni_here_eV": {"r²SCAN": 0.0, "PBEsol": 0.0, "RPBE": 0.0}}, {"defect": "Ni in place of Ru, with one Ru vacancy", "searched": {"PET-MAD": {"starts": 40, "forms": 11, "paths": 31}, "r²SCAN": {"forms": 9, "paths": 3, "further_tops_looked_at": 2}}, "forms": [{"form": "A", "Ni": {"neighbours_A": {"Ru": [2.62, 2.62, 2.62, 2.63, 2.63, 2.66, 2.66, 2.68, 2.68, 2.69, 2.69]}, "next_atom_beyond_those_A": 3.76, "Voronoi_volume_A3": 14.2, "from_the_nearest_Ru_site_A": 0.01, "Bader_charge_e": 0.01, "moment_muB": 0.0}, "emptiest_Ru_site_before_it_was_emptied": {"neighbours_A": {"Ru": [2.64, 2.64, 2.64, 2.64, 2.64, 2.64, 2.7, 2.7, 2.7, 2.7, 2.7, 2.7]}, "next_atom_beyond_those_A": 3.78, "Voronoi_volume_A3": 13.5}, "nearest_atom_to_that_site_now_A": 2.59, "Ni_to_that_A": 2.65, "over_the_lowest_form_eV": {"r²SCAN": 0.0}}, {"form": "B", "Ni": {"neighbours_A": {"Ru": [2.62, 2.62, 2.62, 2.62, 2.63, 2.63, 2.68, 2.68, 2.69, 2.69, 2.72]}, "next_atom_beyond_those_A": 3.77, "Voronoi_volume_A3": 14.2, "from_the_nearest_Ru_site_A": 0.01, "Bader_charge_e": -0.0, "moment_muB": 0.0}, "emptiest_Ru_site_before_it_was_emptied": {"neighbours_A": {"Ru": [2.64, 2.64, 2.64, 2.64, 2.64, 2.64, 2.7, 2.7, 2.7, 2.7, 2.7, 2.7]}, "next_atom_beyond_those_A": 3.78, "Voronoi_volume_A3": 13.5}, "nearest_atom_to_that_site_now_A": 2.61, "Ni_to_that_A": 2.72, "over_the_lowest_form_eV": {"r²SCAN": 0.0}}, {"form": "C", "Ni": {"neighbours_A": {"Ru": [2.63, 2.63, 2.63, 2.63, 2.63, 2.63, 2.69, 2.69, 2.69, 2.69, 2.7, 2.7]}, "next_atom_beyond_those_A": 3.78, "Voronoi_volume_A3": 13.3, "from_the_nearest_Ru_site_A": 0.0, "Bader_charge_e": 0.02, "moment_muB": 0.0}, "emptiest_Ru_site_before_it_was_emptied": {"neighbours_A": {"Ru": [2.64, 2.64, 2.64, 2.64, 2.64, 2.64, 2.7, 2.7, 2.7, 2.7, 2.7, 2.7]}, "next_atom_beyond_those_A": 3.78, "Voronoi_volume_A3": 13.5}, "nearest_atom_to_that_site_now_A": 2.61, "Ni_to_that_A": 4.69, "over_the_lowest_form_eV": {"r²SCAN": 0.07}}], "lowest_form_over_the_lowest_state_of_Ni_here_eV": {"r²SCAN": 2.73, "PBEsol": 2.95, "RPBE": 2.56}, "main_hops": [{"hop": 1, "between_forms": ["B", "B"], "atoms_that_move_A": [["Ni", 2.73]], "Ni_at_the_top": {"neighbours_A": {"Ru": [2.33, 2.41, 2.41, 2.53, 2.8, 2.8, 2.8, 2.8]}, "next_atom_beyond_those_A": 3.47, "Voronoi_volume_A3": 16.4, "Bader_charge_e": 0.1, "moment_muB": -0.0}, "top_over_its_two_ends_eV": {"r²SCAN": [1.58, 1.58]}, "top_over_the_lowest_form_eV": {"r²SCAN": 1.58}}, {"hop": 2, "between_forms": ["B", "B"], "atoms_that_move_A": [["Ru", 2.66]], "Ru_at_the_top": {"neighbours_A": {"Ni": [2.38], "Ru": [2.45, 2.45, 2.56, 2.76, 2.76, 2.76, 2.77]}, "next_atom_beyond_those_A": 3.42, "Voronoi_volume_A3": 16.6, "Bader_charge_e": 0.07, "moment_muB": 0.35}, "top_over_its_two_ends_eV": {"r²SCAN": [2.06, 2.06]}, "top_over_the_lowest_form_eV": {"r²SCAN": 2.06}}, {"hop": 3, "between_forms": ["A", "B"], "atoms_that_move_A": [["Ru", 2.56]], "Ru_at_the_top": {"neighbours_A": {"Ru": [2.42, 2.46, 2.49], "Ni": [2.44]}, "next_atom_beyond_those_A": 2.86, "Voronoi_volume_A3": 17.2, "Bader_charge_e": 0.09, "moment_muB": 0.92}, "top_over_its_two_ends_eV": {"r²SCAN": [2.08, 2.08]}, "top_over_the_lowest_form_eV": {"r²SCAN": 2.08}}], "lowest_route_in_any_direction": {"hops_in_a_repeat": 5, "repeat_A": 2.7, "highest_hop": 3, "migration_barrier_eV": {"r²SCAN": 2.08, "PBEsol": 2.16, "RPBE": 1.96}}}, {"defect": "Ni as an interstitial, or on a site beside an interstitial Ru atom", "not_calculated": "The learned potential put this defect's forms, and any routes that it found, over 1 eV above another's."}], "at_the_boundary": [{"defect": "Ni on a site", "searched": {"PET-MAD": {"starts": 25, "forms": 9}, "r²SCAN": {"forms": 6}}, "forms": [{"form": "A", "Ni": {"height_A": 1.27, "neighbours_A": {"Ru": [2.43, 2.54, 2.55, 2.56, 2.56, 2.6, 2.62, 2.65, 2.65]}, "next_atom_beyond_those_A": 3.05, "Voronoi_volume_A3": 13.8, "from_the_nearest_Ru_site_A": 0.1, "Bader_charge_e": -0.01, "moment_muB": 0.0}, "over_the_lowest_form_eV": {"r²SCAN": 0.0}}, {"form": "B", "Ni": {"height_A": 0.71, "neighbours_A": {"Ru": [2.5, 2.51, 2.51, 2.55, 2.6, 2.63, 2.7, 2.71, 2.75, 2.81]}, "next_atom_beyond_those_A": 3.41, "Voronoi_volume_A3": 14.2, "from_the_nearest_Ru_site_A": 0.18, "Bader_charge_e": 0.02, "moment_muB": 0.0}, "over_the_lowest_form_eV": {"r²SCAN": 0.04}}, {"form": "C", "Ni": {"height_A": 1.73, "neighbours_A": {"Ru": [2.5, 2.55, 2.58, 2.59, 2.62, 2.62, 2.62, 2.62, 2.62, 2.7, 2.96]}, "next_atom_beyond_those_A": 3.66, "Voronoi_volume_A3": 13.4, "from_the_nearest_Ru_site_A": 0.06, "Bader_charge_e": 0.01, "moment_muB": -0.0}, "over_the_lowest_form_eV": {"r²SCAN": 0.07}}], "lowest_form_over_the_lowest_state_of_Ni_here_eV": {"r²SCAN": 0.0, "PBEsol": 0.0, "RPBE": 0.0}}, {"defect": "Ni in place of Ru, with one Ru vacancy", "searched": {"PET-MAD": {"starts": 292, "forms": 289, "paths": 847}, "r²SCAN": {"forms": 31, "paths": 24, "further_tops_looked_at": 5}}, "forms": [{"form": "A", "Ni": {"height_A": 0.73, "neighbours_A": {"Ru": [2.47, 2.48, 2.5, 2.52, 2.56, 2.61, 2.67, 2.73, 2.75, 2.86]}, "next_atom_beyond_those_A": 3.45, "Voronoi_volume_A3": 14.0, "from_the_nearest_Ru_site_A": 0.21, "Bader_charge_e": 0.02, "moment_muB": 0.0}, "emptiest_Ru_site_before_it_was_emptied": {"height_A": 0.58, "neighbours_A": {"Ru": [2.49, 2.52, 2.54, 2.63, 2.68, 2.68, 2.74, 2.74, 2.78, 2.94, 3.2, 3.23]}, "next_atom_beyond_those_A": 3.66, "Voronoi_volume_A3": 14.6}, "nearest_atom_to_that_site_now_A": 2.32, "Ni_to_that_A": 4.68, "over_the_lowest_form_eV": {"r²SCAN": 0.0}}, {"form": "B", "Ni": {"height_A": 1.27, "neighbours_A": {"Ru": [2.41, 2.53, 2.54, 2.54, 2.58, 2.61, 2.63, 2.64, 2.65, 2.9]}, "next_atom_beyond_those_A": 3.38, "Voronoi_volume_A3": 13.6, "from_the_nearest_Ru_site_A": 0.08, "Bader_charge_e": -0.01, "moment_muB": -0.0}, "emptiest_Ru_site_before_it_was_emptied": {"height_A": 0.58, "neighbours_A": {"Ru": [2.49, 2.52, 2.54, 2.63, 2.68, 2.68, 2.74, 2.74, 2.78, 2.94, 3.2, 3.23]}, "next_atom_beyond_those_A": 3.66, "Voronoi_volume_A3": 14.6}, "nearest_atom_to_that_site_now_A": 2.33, "Ni_to_that_A": 4.59, "over_the_lowest_form_eV": {"r²SCAN": 0.03}}, {"form": "C", "Ni": {"height_A": 0.75, "neighbours_A": {"Ru": [2.47, 2.51, 2.52, 2.53, 2.58, 2.58, 2.67, 2.71, 2.76]}, "next_atom_beyond_those_A": 3.32, "Voronoi_volume_A3": 14.6, "from_the_nearest_Ru_site_A": 0.22, "Bader_charge_e": -0.02, "moment_muB": -0.0}, "emptiest_Ru_site_before_it_was_emptied": {"height_A": 0.58, "neighbours_A": {"Ru": [2.49, 2.52, 2.54, 2.63, 2.68, 2.68, 2.74, 2.74, 2.78, 2.94, 3.2, 3.23]}, "next_atom_beyond_those_A": 3.66, "Voronoi_volume_A3": 14.6}, "nearest_atom_to_that_site_now_A": 2.33, "Ni_to_that_A": 2.85, "over_the_lowest_form_eV": {"r²SCAN": 0.08}}, {"form": "D", "Ni": {"height_A": 1.72, "neighbours_A": {"Ru": [2.51, 2.55, 2.56, 2.59, 2.59, 2.6, 2.63, 2.66, 2.66, 2.71, 2.9]}, "next_atom_beyond_those_A": 3.64, "Voronoi_volume_A3": 13.4, "from_the_nearest_Ru_site_A": 0.07, "Bader_charge_e": 0.02, "moment_muB": 0.0}, "emptiest_Ru_site_before_it_was_emptied": {"height_A": 0.58, "neighbours_A": {"Ru": [2.49, 2.52, 2.54, 2.63, 2.68, 2.68, 2.74, 2.74, 2.78, 2.94, 3.2, 3.23]}, "next_atom_beyond_those_A": 3.66, "Voronoi_volume_A3": 14.6}, "nearest_atom_to_that_site_now_A": 2.33, "Ni_to_that_A": 4.95, "over_the_lowest_form_eV": {"r²SCAN": 0.16}}, {"form": "E", "Ni": {"height_A": 1.64, "neighbours_A": {"Ru": [2.58, 2.6, 2.61, 2.62, 2.62, 2.63, 2.67, 2.67, 2.68, 2.79]}, "next_atom_beyond_those_A": 3.71, "Voronoi_volume_A3": 15.4, "from_the_nearest_Ru_site_A": 0.05, "Bader_charge_e": 0.03, "moment_muB": 0.0}, "emptiest_Ru_site_before_it_was_emptied": {"height_A": 0.58, "neighbours_A": {"Ru": [2.49, 2.52, 2.54, 2.63, 2.68, 2.68, 2.74, 2.74, 2.78, 2.94, 3.2, 3.23]}, "next_atom_beyond_those_A": 3.66, "Voronoi_volume_A3": 14.6}, "nearest_atom_to_that_site_now_A": 2.35, "Ni_to_that_A": 2.45, "over_the_lowest_form_eV": {"r²SCAN": 0.26}}, {"form": "F", "Ni": {"height_A": 1.74, "neighbours_A": {"Ru": [2.49, 2.52, 2.55, 2.57, 2.59, 2.59, 2.61, 2.66, 2.68, 2.69, 2.99]}, "next_atom_beyond_those_A": 3.64, "Voronoi_volume_A3": 13.3, "from_the_nearest_Ru_site_A": 0.06, "Bader_charge_e": -0.01, "moment_muB": 0.0}, "emptiest_Ru_site_before_it_was_emptied": {"height_A": 2.03, "neighbours_A": {"Ru": [2.52, 2.57, 2.64, 2.66, 2.68, 2.68, 2.7, 2.73, 2.75, 2.77, 2.8, 3.2]}, "next_atom_beyond_those_A": 3.7, "Voronoi_volume_A3": 14.2}, "nearest_atom_to_that_site_now_A": 2.06, "Ni_to_that_A": 3.67, "over_the_lowest_form_eV": {"r²SCAN": 0.64}}, {"form": "G", "Ni": {"height_A": 0.48, "neighbours_A": {"Ru": [2.48, 2.55, 2.58, 2.6, 2.72, 2.75, 2.79, 2.8, 3.0, 3.14, 3.14]}, "next_atom_beyond_those_A": 3.63, "Voronoi_volume_A3": 16.3, "from_the_nearest_Ru_site_A": 0.1, "Bader_charge_e": 0.05, "moment_muB": -0.0}, "emptiest_Ru_site_before_it_was_emptied": {"height_A": 1.69, "neighbours_A": {"Ru": [2.49, 2.6, 2.63, 2.63, 2.63, 2.64, 2.66, 2.67, 2.67, 2.68, 2.94]}, "next_atom_beyond_those_A": 3.7, "Voronoi_volume_A3": 13.8}, "nearest_atom_to_that_site_now_A": 2.4, "Ni_to_that_A": 2.4, "over_the_lowest_form_eV": {"r²SCAN": 0.65}}], "lowest_form_over_the_lowest_state_of_Ni_here_eV": {"r²SCAN": 1.53, "PBEsol": 1.71, "RPBE": 1.44}, "main_hops": [{"hop": 1, "between_forms": ["one that isn't listed", "one that isn't listed"], "atoms_that_move_A": [["Ru", 2.06]], "Ru_at_the_top": {"height_A": 0.45, "neighbours_A": {"Ru": [2.46, 2.5, 2.55, 2.73, 2.88, 2.89]}, "next_atom_beyond_those_A": 3.2, "Voronoi_volume_A3": 18.1, "Bader_charge_e": 0.12, "moment_muB": 0.87}, "top_over_the_lowest_form_eV": {"r²SCAN": 1.15}}, {"hop": 2, "between_forms": ["E", "G"], "atoms_that_move_A": [["Ni", 2.35]], "Ni_at_the_top": {"height_A": 0.41, "neighbours_A": {"Ru": [2.39, 2.47, 2.52, 2.69, 2.82, 2.96]}, "next_atom_beyond_those_A": 3.23, "Voronoi_volume_A3": 17.9, "Bader_charge_e": 0.13, "moment_muB": -0.0}, "top_over_its_two_ends_eV": {"r²SCAN": [0.91, 0.52]}, "top_over_the_lowest_form_eV": {"r²SCAN": 1.17}}, {"hop": 3, "between_forms": ["one that isn't listed", "one that isn't listed"], "atoms_that_move_A": [["Ru", 2.0]], "Ru_at_the_top": {"height_A": 0.92, "neighbours_A": {"Ru": [2.49, 2.5, 2.59, 2.61, 2.76, 2.8, 2.91]}, "next_atom_beyond_those_A": 3.15, "Voronoi_volume_A3": 17.3, "Bader_charge_e": 0.04, "moment_muB": -0.0}, "top_over_the_lowest_form_eV": {"r²SCAN": 1.17}}, {"hop": 4, "between_forms": ["D", "F"], "atoms_that_move_A": [["Ru", 1.99]], "Ru_at_the_top": {"height_A": 0.96, "neighbours_A": {"Ru": [2.5, 2.51, 2.63, 2.64, 2.64, 2.84, 2.93]}, "next_atom_beyond_those_A": 3.23, "Voronoi_volume_A3": 17.4, "Bader_charge_e": 0.05, "moment_muB": -0.01}, "top_over_its_two_ends_eV": {"r²SCAN": [1.02, 0.55]}, "top_over_the_lowest_form_eV": {"r²SCAN": 1.18}}], "lowest_route_along_[1-100]": {"hops_in_a_repeat": 25, "repeat_A": {"[1-100]": 2.34, "[11-2-2]": 5.88}, "highest_hop": 4, "migration_barrier_eV": {"r²SCAN": 1.18, "PBEsol": 1.19, "RPBE": 1.09}}, "lowest_route_along_[11-2-2]": {"hops_in_a_repeat": 25, "repeat_A": {"[1-100]": 2.34, "[11-2-2]": 5.88}, "highest_hop": 4, "migration_barrier_eV": {"r²SCAN": 1.18, "PBEsol": 1.19, "RPBE": 1.09}}}, {"defect": "Ni as an interstitial, or on a site beside an interstitial Ru atom", "searched": {"PET-MAD": {"starts": 167, "forms": 58, "paths": 756}, "r²SCAN": {"forms": 9, "paths": 9, "further_tops_looked_at": 2}}, "forms": [{"form": "A", "Ni": {"height_A": 0.0, "neighbours_A": {"Ru": [2.27, 2.33, 2.33, 2.42, 2.42, 2.62, 2.62, 2.74, 2.74]}, "next_atom_beyond_those_A": 3.31, "Voronoi_volume_A3": 12.2, "from_the_nearest_Ru_site_A": 1.72, "Bader_charge_e": -0.08, "moment_muB": 0.0}, "over_the_lowest_form_eV": {"r²SCAN": 0.0}}, {"form": "B", "Ni": {"height_A": 0.08, "neighbours_A": {"Ru": [2.28, 2.3, 2.4, 2.48, 2.51, 2.55, 2.58, 2.65, 2.9]}, "next_atom_beyond_those_A": 3.33, "Voronoi_volume_A3": 12.6, "from_the_nearest_Ru_site_A": 1.49, "Bader_charge_e": -0.07, "moment_muB": 0.0}, "host_atoms_well_off_their_sites": 1, "over_the_lowest_form_eV": {"r²SCAN": 0.03}}, {"form": "C", "Ni": {"height_A": 0.47, "neighbours_A": {"Ru": [2.27, 2.33, 2.41, 2.42, 2.56, 2.62, 2.65, 2.66, 2.85]}, "next_atom_beyond_those_A": 3.38, "Voronoi_volume_A3": 12.9, "from_the_nearest_Ru_site_A": 1.31, "Bader_charge_e": -0.06, "moment_muB": 0.0}, "host_atoms_well_off_their_sites": 2, "over_the_lowest_form_eV": {"r²SCAN": 0.08}}, {"form": "D", "Ni": {"height_A": 0.02, "neighbours_A": {"Ru": [2.46, 2.46, 2.48, 2.5, 2.5, 2.53, 2.59, 2.63, 2.65, 2.96]}, "next_atom_beyond_those_A": 3.34, "Voronoi_volume_A3": 13.1, "from_the_nearest_Ru_site_A": 1.02, "Bader_charge_e": -0.03, "moment_muB": -0.0}, "Ru_atom_farthest_off_a_site": {"height_A": 0.43, "neighbours_A": {"Ru": [2.34, 2.41, 2.46, 2.52, 2.62, 2.78, 2.83, 3.0], "Ni": [2.5]}, "next_atom_beyond_those_A": 3.34, "Voronoi_volume_A3": 14.1, "from_the_nearest_Ru_site_A": 1.22}, "Ni_to_that_A": 2.5, "host_atoms_well_off_their_sites": 2, "over_the_lowest_form_eV": {"r²SCAN": 0.37}}, {"form": "E", "Ni": {"height_A": 0.8, "neighbours_A": {"Ru": [2.46, 2.53, 2.54, 2.57, 2.61, 2.61, 2.62, 2.68, 2.68, 2.73, 2.79]}, "next_atom_beyond_those_A": 3.44, "Voronoi_volume_A3": 13.4, "from_the_nearest_Ru_site_A": 0.27, "Bader_charge_e": 0.01, "moment_muB": -0.0}, "Ru_atom_farthest_off_a_site": {"height_A": 0.27, "neighbours_A": {"Ru": [2.3, 2.38, 2.42, 2.48, 2.5, 2.53, 2.56, 2.67], "Ni": [2.46]}, "next_atom_beyond_those_A": 3.3, "Voronoi_volume_A3": 12.1, "from_the_nearest_Ru_site_A": 1.96}, "Ni_to_that_A": 2.46, "host_atoms_well_off_their_sites": 2, "over_the_lowest_form_eV": {"r²SCAN": 1.24}}], "lowest_form_over_the_lowest_state_of_Ni_here_eV": {"r²SCAN": 1.04, "PBEsol": 1.11, "RPBE": 1.02}, "main_hops": [{"hop": 1, "between_forms": ["C", "C"], "atoms_that_move_A": [["Ni", 2.0], ["Ru", 0.97], ["Ru", 0.97]], "Ni_at_the_top": {"height_A": 0.01, "neighbours_A": {"Ru": [2.23, 2.4, 2.41, 2.45, 2.45, 2.72, 2.73]}, "next_atom_beyond_those_A": 3.24, "Voronoi_volume_A3": 14.1, "Bader_charge_e": -0.02, "moment_muB": 0.0}, "top_over_its_two_ends_eV": {"r²SCAN": [0.53, 0.53]}, "top_over_the_lowest_form_eV": {"r²SCAN": 0.6}}, {"hop": 2, "between_forms": ["D", "E"], "atoms_that_move_A": [["Ru", 2.05], ["Ni", 1.27], ["Ru", 1.24], ["Ru", 1.04]], "Ni_at_the_top": {"height_A": 0.31, "neighbours_A": {"Ru": [2.39, 2.41, 2.45, 2.52, 2.55, 2.61, 2.69, 2.84, 2.89, 2.98]}, "next_atom_beyond_those_A": 3.13, "Voronoi_volume_A3": 13.7, "Bader_charge_e": 0.05, "moment_muB": 0.0}, "top_over_its_two_ends_eV": {"r²SCAN": [1.33, 0.46]}, "top_over_the_lowest_form_eV": {"r²SCAN": 1.7}}], "lowest_route_along_[1-100]": {"hops_in_a_repeat": 4, "repeat_A": {"[1-100]": 4.68, "[11-2-2]": 0.0}, "highest_hop": 1, "migration_barrier_eV": {"r²SCAN": 0.6, "PBEsol": 0.63, "RPBE": 0.53}}, "lowest_route_along_[11-2-2]": {"hops_in_a_repeat": 8, "repeat_A": {"[1-100]": 2.34, "[11-2-2]": 5.88}, "highest_hop": 2, "migration_barrier_eV": {"r²SCAN": 1.7, "PBEsol": 1.73, "RPBE": 1.51}}}], "result": {"in the perfect crystal": {"carried_in_r²SCAN_by": "Ni in place of Ru, with one Ru vacancy", "activation_energy_eV": {"r²SCAN": 4.82, "PBEsol": 5.11, "RPBE": 4.52}}, "along [1-100]": {"carried_in_r²SCAN_by": "Ni as an interstitial, or on a site beside an interstitial Ru atom", "activation_energy_eV": {"r²SCAN": 1.64, "PBEsol": 1.74, "RPBE": 1.55}}, "along [11-2-2]": {"carried_in_r²SCAN_by": "Ni in place of Ru, with one Ru vacancy", "activation_energy_eV": {"r²SCAN": 2.71, "PBEsol": 2.84, "RPBE": 2.53}}, "segregation_energy_eV_negative_if_bound": {"r²SCAN": -0.38, "PBEsol": -0.41, "RPBE": -0.35}, "easiest_top_over_the_lowest_state_in_the_perfect_crystal_eV": {"r²SCAN": 1.26, "PBEsol": 1.33, "RPBE": 1.2}, "easiest_direction_less_the_perfect_crystal_eV": {"r²SCAN": -3.18, "PBEsol": -3.37, "RPBE": -2.96}, "agreement": "The methods agree on the sign. In r²SCAN, PBEsol and RPBE the activation energy is lower along the boundary. They span 0.41 eV, or 12% of the largest.", "with_the_segregation_energy_counted": {"about": "That difference plus the segregation energy is the change in the activation energy of the flux of Ni, while it's dilute and in equilibrium with the perfect crystal. A strongly bound one soon fills its sites, and then gains less.", "easiest_direction_less_the_perfect_crystal_eV": {"r²SCAN": -3.56, "PBEsol": -3.78, "RPBE": -3.32}, "agreement": "The methods agree on the sign. In r²SCAN, PBEsol and RPBE that flux has a lower activation energy along the boundary. They span 0.46 eV, or 12% of the largest."}, "log10_rates": {"about": "The common logarithm of (kT/h) exp(−E/kT), per second, with that activation energy as E. The prefactor is assumed, and entropies and correlation are left out, so it may be off by a few powers of ten.", "at_100_C": {"easiest direction": {"r²SCAN": -9.3, "PBEsol": -10.6, "RPBE": -8.0, "spread": 2.6}, "perfect crystal": {"r²SCAN": -52.2, "PBEsol": -56.1, "RPBE": -48.2, "spread": 7.9}}, "at_400_C": {"easiest direction": {"r²SCAN": 0.9, "PBEsol": 0.1, "RPBE": 1.5, "spread": 1.4}, "perfect crystal": {"r²SCAN": -22.9, "PBEsol": -25.1, "RPBE": -20.7, "spread": 4.4}}}}, "structures": {"of": "Ni as an interstitial, or on a site beside an interstitial Ru atom, at the boundary, relaxed in r²SCAN", "cell_A": [[7.0255, -5.8839, 0.0], [7.0255, 5.8839, 0.0], [0.0, 0.0, 26.038]], "boundary_at_z_A": 13.02, "symbols": "Ru Ru Ru Ru Ru Ru Ru Ru Ru Ru Ru Ru Ru Ru Ru Ru Ru Ru Ru Ru Ru Ru Ru Ru Ru Ru Ru Ru Ru Ru Ru Ru Ru Ru Ru Ru Ru Ru Ru Ru Ru Ru Ru Ru Ru Ru Ru Ru Ru Ru Ru Ru Ru Ru Ru Ru Ru Ru Ru Ru Ru Ru Ru Ru Ru Ru Ru Ru Ru Ru Ru Ru Ru Ru Ru Ru Ru Ru Ru Ru Ru Ru Ru Ru Ru Ru Ru Ru Ru Ru Ru Ru Ru Ru Ru Ru Ru Ru Ru Ru Ru Ru Ru Ru Ru Ru Ru Ru Ru Ru Ru Ru Ru Ru Ru Ru Ru Ru Ru Ru Ru Ru Ru Ru Ru Ru Ru Ru Ru Ru Ru Ru Ru Ru Ru Ru Ru Ru Ru Ru Ru Ru Ru Ru Ru Ru Ru Ru Ru Ru Ru Ru Ru Ru Ru Ru Ni", "lowest_form_A": [[2.34, 2.72, 0.0], [1.21, 0.24, 0.58], [-0.11, 3.74, 1.21], [3.74, 1.25, 1.69], [0.95, 1.25, 24.35], [0.11, 3.74, 24.83], [3.48, 0.24, 25.46], [7.02, 2.72, 0.0], [5.89, 0.24, 0.58], [4.57, 3.74, 1.21], [8.42, 1.25, 1.69], [5.63, 1.25, 24.35], [4.79, 3.74, 24.83], [8.16, 0.24, 25.46], [11.71, 2.72, 0.0], [10.58, 0.24, 0.58], [9.26, 3.74, 1.21], [13.1, 1.25, 1.69], [10.31, 1.25, 24.35], [9.48, 3.74, 24.83], [12.84, 0.24, 25.46], [2.18, 4.6, 2.02], [1.38, 2.13, 2.54], [-0.17, 5.55, 3.07], [-0.95, 3.1, 3.58], [-0.15, 0.6, 4.06], [1.4, 4.01, 4.52], [2.18, 1.55, 5.01], [-0.93, 4.96, 5.51], [-0.15, 2.48, 5.99], [3.75, -0.01, 6.47], [2.19, 3.42, 6.97], [1.42, 0.93, 7.46], [-0.14, 4.33, 7.94], [3.75, 1.89, 8.4], [2.22, 5.27, 8.94], [1.42, 2.8, 9.41], [2.22, 0.33, 9.89], [-0.9, 3.73, 10.39], [-0.1, 1.27, 10.96], [1.44, 4.63, 11.37], [2.32, 2.15, 11.81], [-1.0, 5.47, 12.24], [-0.01, 3.07, 13.01], [1.01, 5.57, 13.72], [2.46, 2.12, 14.24], [-1.41, 4.63, 14.7], [0.16, 1.32, 15.15], [0.94, 3.74, 15.6], [2.43, 0.31, 16.16], [3.24, 2.79, 16.68], [2.47, 5.28, 17.16], [0.92, 1.88, 17.63], [0.14, 4.35, 18.09], [3.26, 0.92, 18.59], [2.48, 3.4, 19.08], [0.93, 0.0, 19.55], [0.14, 2.48, 20.05], [0.93, 4.96, 20.53], [2.5, 1.54, 21.03], [-1.4, 4.01, 21.52], [0.15, 0.6, 21.98], [0.95, 3.1, 22.46], [0.17, 5.55, 22.97], [3.3, 2.13, 23.49], [2.51, 4.59, 24.02], [6.86, 4.59, 2.02], [6.06, 2.13, 2.54], [4.52, 5.55, 3.07], [3.73, 3.1, 3.58], [4.53, 0.61, 4.06], [6.08, 4.01, 4.52], [6.86, 1.54, 5.01], [3.75, 4.96, 5.51], [4.54, 2.48, 5.98], [8.43, 0.0, 6.49], [6.88, 3.4, 6.96], [6.1, 0.92, 7.45], [4.55, 4.34, 7.95], [8.45, 1.88, 8.41], [6.9, 5.27, 8.88], [6.12, 2.79, 9.36], [6.93, 0.31, 9.88], [3.77, 3.74, 10.41], [4.59, 1.22, 10.7], [6.16, 4.66, 11.26], [6.9, 2.12, 11.8], [3.43, 5.94, 12.64], [4.68, 3.71, 13.02], [5.93, 5.94, 13.4], [7.04, 2.15, 14.23], [3.2, 4.67, 14.78], [4.78, 1.22, 15.34], [5.59, 3.74, 15.63], [7.14, 0.33, 16.15], [7.94, 2.8, 16.63], [7.14, 5.27, 17.1], [5.62, 1.89, 17.64], [4.82, 4.34, 18.09], [7.94, 0.93, 18.58], [7.18, 3.42, 19.07], [5.62, -0.01, 19.56], [4.83, 2.48, 20.05], [5.62, 4.96, 20.53], [7.19, 1.55, 21.03], [3.28, 4.01, 21.52], [4.83, 0.61, 21.98], [5.64, 3.1, 22.46], [4.85, 5.55, 22.97], [7.99, 2.13, 23.49], [7.19, 4.59, 24.02], [11.54, 4.59, 2.02], [10.75, 2.13, 2.55], [9.2, 5.55, 3.07], [8.42, 3.1, 3.58], [9.22, 0.6, 4.06], [10.77, 4.01, 4.52], [11.55, 1.54, 5.01], [8.44, 4.96, 5.5], [9.23, 2.48, 5.99], [13.11, 0.0, 6.47], [11.57, 3.39, 6.96], [10.79, 0.92, 7.48], [9.22, 4.35, 7.95], [13.12, 1.85, 8.44], [11.56, 5.26, 8.9], [10.78, 2.79, 9.4], [11.56, 0.33, 9.96], [8.43, 3.74, 10.44], [9.2, 1.32, 10.89], [10.77, 4.63, 11.34], [11.66, 2.19, 11.79], [8.36, 5.57, 12.32], [9.38, 3.06, 13.03], [10.36, 5.47, 13.81], [11.75, 2.19, 14.25], [7.93, 4.63, 14.67], [9.46, 1.27, 15.08], [10.26, 3.73, 15.65], [11.85, 0.33, 16.08], [12.63, 2.8, 16.64], [11.85, 5.26, 17.14], [10.29, 1.85, 17.6], [9.51, 4.33, 18.1], [12.63, 0.92, 18.56], [11.85, 3.39, 19.08], [10.3, 0.0, 19.56], [9.51, 2.48, 20.05], [10.3, 4.96, 20.53], [11.87, 1.54, 21.03], [7.97, 4.01, 21.52], [9.52, 0.6, 21.98], [10.32, 3.1, 22.46], [9.54, 5.55, 22.97], [12.67, 2.13, 23.49], [11.87, 4.59, 24.02], [4.68, 1.44, 13.02]], "top_of_the_easiest_route_A": [[2.34, 2.72, 0.0], [1.21, 0.24, 0.58], [-0.11, 3.74, 1.21], [3.74, 1.25, 1.69], [0.95, 1.25, 24.35], [0.11, 3.74, 24.83], [3.48, 0.24, 25.46], [7.02, 2.72, 0.0], [5.89, 0.24, 0.58], [4.57, 3.74, 1.21], [8.42, 1.25, 1.69], [5.63, 1.25, 24.35], [4.79, 3.74, 24.83], [8.16, 0.24, 25.46], [11.71, 2.72, 0.0], [10.58, 0.24, 0.58], [9.26, 3.74, 1.21], [13.1, 1.25, 1.69], [10.31, 1.25, 24.35], [9.48, 3.74, 24.83], [12.84, 0.24, 25.46], [2.18, 4.59, 2.02], [1.38, 2.13, 2.54], [-0.16, 5.55, 3.07], [-0.95, 3.1, 3.58], [-0.14, 0.6, 4.06], [1.4, 4.01, 4.52], [2.19, 1.55, 5.0], [-0.92, 4.96, 5.5], [-0.14, 2.48, 5.99], [3.76, -0.01, 6.47], [2.2, 3.42, 6.96], [1.43, 0.93, 7.45], [-0.13, 4.33, 7.94], [3.76, 1.89, 8.4], [2.25, 5.26, 8.95], [1.44, 2.8, 9.4], [2.23, 0.34, 9.87], [-0.87, 3.74, 10.4], [-0.09, 1.26, 10.92], [1.45, 4.65, 11.4], [2.28, 2.18, 11.8], [-1.03, 5.52, 12.28], [-0.02, 3.05, 13.03], [0.97, 5.57, 13.76], [2.38, 2.14, 14.25], [-1.42, 4.65, 14.73], [0.13, 1.31, 15.18], [0.9, 3.74, 15.63], [2.41, 0.31, 16.16], [3.22, 2.78, 16.68], [2.46, 5.28, 17.15], [0.9, 1.87, 17.64], [0.13, 4.35, 18.1], [3.25, 0.92, 18.59], [2.47, 3.4, 19.08], [0.92, 0.0, 19.55], [0.13, 2.47, 20.05], [0.92, 4.96, 20.54], [2.49, 1.54, 21.03], [-1.41, 4.01, 21.52], [0.14, 0.6, 21.98], [0.95, 3.1, 22.46], [0.16, 5.55, 22.97], [3.3, 2.13, 23.5], [2.51, 4.59, 24.02], [6.86, 4.59, 2.02], [6.07, 2.13, 2.54], [4.52, 5.55, 3.06], [3.74, 3.1, 3.58], [4.54, 0.61, 4.06], [6.09, 4.01, 4.51], [6.87, 1.54, 5.01], [3.76, 4.96, 5.51], [4.55, 2.48, 5.99], [8.45, -0.0, 6.49], [6.89, 3.4, 6.96], [6.12, 0.92, 7.44], [4.55, 4.34, 7.96], [8.46, 1.87, 8.4], [6.91, 5.27, 8.89], [6.14, 2.78, 9.36], [6.95, 0.31, 9.88], [3.81, 3.73, 10.46], [4.6, 1.2, 10.71], [6.2, 4.64, 11.25], [6.99, 2.14, 11.79], [3.39, 6.11, 12.76], [4.68, 1.82, 13.02], [5.98, 6.12, 13.28], [7.08, 2.18, 14.24], [3.16, 4.64, 14.79], [4.76, 1.2, 15.33], [5.56, 3.74, 15.58], [7.13, 0.34, 16.16], [7.93, 2.8, 16.64], [7.12, 5.26, 17.09], [5.6, 1.9, 17.64], [4.81, 4.34, 18.08], [7.94, 0.93, 18.58], [7.16, 3.42, 19.08], [5.61, -0.01, 19.57], [4.82, 2.48, 20.05], [5.6, 4.96, 20.53], [7.18, 1.55, 21.03], [3.28, 4.01, 21.52], [4.83, 0.61, 21.98], [5.63, 3.1, 22.46], [4.85, 5.55, 22.97], [7.98, 2.13, 23.5], [7.19, 4.59, 24.02], [11.55, 4.59, 2.02], [10.75, 2.12, 2.54], [9.2, 5.55, 3.06], [8.42, 3.1, 3.58], [9.22, 0.6, 4.06], [10.77, 4.01, 4.51], [11.55, 1.54, 5.01], [8.44, 4.96, 5.5], [9.24, 2.47, 5.99], [13.12, -0.0, 6.48], [11.58, 3.39, 6.96], [10.8, 0.92, 7.48], [9.23, 4.35, 7.94], [13.14, 1.86, 8.44], [11.58, 5.25, 8.88], [10.8, 2.79, 9.38], [11.57, 0.34, 9.96], [8.46, 3.74, 10.41], [9.24, 1.31, 10.86], [10.77, 4.65, 11.31], [11.68, 2.24, 11.78], [8.39, 5.56, 12.28], [9.39, 3.05, 13.02], [10.39, 5.52, 13.75], [11.73, 2.24, 14.26], [7.91, 4.66, 14.64], [9.46, 1.26, 15.12], [10.23, 3.75, 15.64], [11.84, 0.34, 16.08], [12.61, 2.8, 16.66], [11.83, 5.25, 17.16], [10.27, 1.86, 17.6], [9.49, 4.33, 18.1], [12.61, 0.92, 18.56], [11.84, 3.39, 19.08], [10.29, -0.0, 19.56], [9.5, 2.48, 20.05], [10.29, 4.96, 20.54], [11.86, 1.54, 21.03], [7.96, 4.01, 21.52], [9.51, 0.6, 21.98], [10.32, 3.1, 22.46], [9.53, 5.55, 22.97], [12.67, 2.13, 23.49], [11.87, 4.59, 24.02], [11.71, -1.83, 13.02]]}, "run_times": ["search for forms and paths on the learned potential PET-MAD, 19 runs (95 to 157 atoms): 2 to 3,339 s each on 8 vCPUs (AMD EPYC, AMD EPYC 9755, Intel Xeon).", "search for forms and paths on the learned potential PET-MAD, 2 runs (155 to 157 atoms): 7,260 to 7,461 s each on 16 vCPUs (AMD EPYC 9755).", "force constants on the learned potential PET-MAD, from which DFT's optimiser starts, 38 runs (155 to 157 atoms): 69 to 252 s each on 8 vCPUs (AMD EPYC 9755).", "r²SCAN relaxations of forms, paths and saddles in the DFT code, 41 runs (155 to 157 atoms): 31 to 204 s each on one H100.", "r²SCAN single point, with a search for lower electronic states, in the DFT code, 29 runs (95 to 157 atoms): 26 to 74 s each on one H100.", "PBEsol stresses of the perfect crystal, for its lattice, in the DFT code (2 atoms): 13 s on 16 vCPUs (AMD EPYC).", "PBEsol single point, with a search for lower electronic states, in the DFT code, 16 runs (95 to 157 atoms): 17 to 37 s each on one H100.", "RPBE stresses of the perfect crystal, for its lattice, in the DFT code (2 atoms): 13 s on 16 vCPUs (AMD EPYC).", "RPBE single point, with a search for lower electronic states, in the DFT code, 15 runs (95 to 157 atoms): 17 to 40 s each on one H100.", "RPBE single point, with a search for lower electronic states, in the DFT code (156 atoms): 25 s on one H200.", "r²SCAN relaxations of forms, paths and saddles in the DFT code, 12 runs (95 to 96 atoms): 422 to 2,016 s each on 8 vCPUs (AMD EPYC, AMD EPYC 9755, Intel Xeon, Intel Xeon 6975P-C).", "r²SCAN single point, with a search for lower electronic states, in the DFT code (96 atoms): 1,131 s on 8 vCPUs (AMD EPYC 9755).", "PBEsol single point, with a search for lower electronic states, in the DFT code (96 atoms): 238 s on 8 vCPUs (AMD EPYC).", "RPBE single point, with a search for lower electronic states, in the DFT code (96 atoms): 251 s on 8 vCPUs (AMD EPYC)."]}